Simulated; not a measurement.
{"formula": "NaTlPb2Cl6", "space_group": "R3", "property": "refractive index and optical absorption", "method": {"name": "r²SCAN+rVV10 by independent particles, moved to HSE06's gap, without excitons, local fields, phonons or spin–orbit coupling", "program": "dft", "known_error": "In our tests on 54 crystals with direct gaps over 1.2 eV, it missed the refractive index measured below the gap by 3% on average, while Abbe numbers were about a quarter too high, and absorption near the edge was often only half the measured."}, "notes": ["The onsets share the error of HSE06's gap. In our tests on 56 compounds of Tl, Pb or Bi, HSE06 without spin–orbit coupling missed the measured gap by 0.5 eV on average, and was usually too wide.", "If this is a halide perovskite, its gap with the coupling is far too narrow: in our tests by 0.5 eV with germanium, and in static cubic cells by 1.1 to 2.1 with tin and 1.5 with lead.", "Coordinates of k are in the reciprocal axes of the conventional cell.", "The remaining notes are on the crystal's structure and ground state.", "Without spin–orbit coupling, the gap in r²SCAN+rVV10 of a halide of Tl or Pb is typically about 10% too narrow.", "With spin–orbit coupling a gap in r²SCAN+rVV10 is usually too narrow, so it needn't be nearer the real one than the gap without."], "caution": "Some of these results are doubtful; see the notes after them.", "structure": {"cell": {"a": 7.502, "c": 18.803}, "sites": [["Na", "3a", 0, 0, 0], ["Tl", "3a", 0, 0, 0.4798], ["Pb", "3a", 0, 0, 0.2081], ["Pb", "3a", 0, 0, 0.697], ["Cl", "9b", 0.0229, 0.3693, 0.2703], ["Cl", "9b", 0.0832, 0.7149, 0.7718]], "relaxed_in": "r²SCAN+rVV10", "starting_structure": "a calculated one from the Alexandria database"}, "values": {"refractive_index_at_long_wavelengths": 1.96, "electronic_permittivity": 3.82, "refractive_index_at_589_nm": 2.02, "refractive_index_at_589_nm_by_polarisation": {"across c": 2.03, "along c": 2.0}, "birefringence_at_long_wavelengths": 0.029, "birefringence_at_589_nm": 0.031, "abbe_number": 19, "onset_of_direct_absorption_at_1_per_μm_eV": 4.32, "onset_above_band_gap_eV": 0.15, "onset_of_direct_absorption_at_10_per_μm_eV": 4.48, "direct_absorption_at_589_nm_per_μm": 0, "efficiency_of_an_ideal_solar_cell_0.5_μm_thick_by_direct_absorption_percent": 0.0}, "ground_state": {"method": "r²SCAN+rVV10", "program": "dft", "energy_above_hull_meV_per_atom": 72, "magnetic_order": "none"}, "notes_on_the_results": {"notes": ["Every transition is moved up by 0.48 eV, which makes the least direct gap 4.32 eV, as in HSE06. The band gap in HSE06 is 4.17 eV, and without phonons nothing is absorbed between the two.", "The transition across r²SCAN+rVV10's least direct gap, at a point near k = (0.09, 0.03, 0.23), is allowed: its Kane energy 2|p|²/m is 1.81 eV, as a mean over polarisations (1.8 across c and 1.9 along c).", "Up to 11 eV, the mean ε₂, smoothed by 0.1 eV, has peaks of 3.8 at 4.8 eV, 6.8 at 6.0 eV and 6.5 at 6.9 eV.", "Spin–orbit coupling, which is left out, narrows the least direct gap by 1.10 eV, and may move the onsets by as much. A solar cell's efficiency could be far from this one."]}, "run_times": {"this_property": ["HSE06 single point with band energies (10 atoms, 16 k-points, bands at 4 k-points): 31 s on 16 vCPUs (Intel Xeon).", "r²SCAN+rVV10 single point with independent-particle optics (10 atoms, 4×4×4 k-mesh, 100 bands, k·p interpolation between the k-points): 78 s on 4 vCPUs (Intel Xeon).", "r²SCAN+rVV10 single point with independent-particle optics (10 atoms, 4×4×4 k-mesh, 1 k-point for the optics, 26 empty bands): 44 s on 4 vCPUs (Intel Xeon).", "Together these used 16 vCPU-minutes."]}}